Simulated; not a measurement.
{"formula": "CsCdP3O9", "space_group": "Pnma", "property": "point defect", "of": {"defect": "C on O's site", "site": ["O", "4c", 0.293, 0.25, 0.3159]}, "method": {"name": "HSE06 supercell at one k-point, with the atoms held where r²SCAN left them after a search in PBEsol, and corrected for its size", "program": "VASP 6.6.1, with our DFT code for the band gap and the permittivities, and pydefect 0.10.1 for the correction"}, "notes": ["Only the nearest neighbours are listed, so longer bonds may be left out.", "The remaining notes are on the crystal's structure and ground state.", "The gap in r²SCAN is typically 20 to 30% too narrow, by our tests."], "caution": "Some of these results are doubtful; see the notes after them.", "values": {"host_band_gap_eV": 6.42, "stable_charges": [2, 0, -1, -2], "transition_levels": [{"charges": "+2/0", "above_valence_band_eV": 2.6, "below_conduction_band_eV": 3.82}, {"charges": "0/-1", "above_valence_band_eV": 2.87, "below_conduction_band_eV": 3.55}, {"charges": "-1/-2", "above_valence_band_eV": 5.39, "below_conduction_band_eV": 1.03}]}, "structure": {"cell": {"a": 9.622, "b": 7.533, "c": 12.69}, "sites": [["Cs", "4c", 0.1141, 0.25, 0.0838], ["Cd", "4c", 0.4857, 0.25, 0.7212], ["P", "4c", 0.2042, 0.25, 0.5412], ["P", "8d", 0.2479, 0.0517, 0.3506], ["O", "4c", 0.0966, 0.25, 0.6237], ["O", "4c", 0.293, 0.25, 0.3159], ["O", "4c", 0.3553, 0.25, 0.5681], ["O", "8d", 0.121, 0.049, 0.8679], ["O", "8d", 0.1431, 0.5143, 0.2744], ["O", "8d", 0.1735, 0.0852, 0.4624]], "relaxed_in": "r²SCAN", "starting_structure": "a measured one from the Crystallography Open Database"}, "ground_state": {"method": "r²SCAN", "program": "our DFT code", "energy_above_hull_meV_per_atom": 0, "magnetic_order": "none"}, "notes_on_the_results": {"notes": ["Charges from +2 to −2 were calculated, in a supercell of 112 atoms whose images lie 12.2 Å apart. There, at one mean-value k-point, away from Γ, VASP relaxed 18 defect structures with PBEsol, and then, with r²SCAN, the best at each charge that the defect held. A relaxation stops, often at its first step in the second functional, once it is predicted to gain under 4 meV more in the first or 8 meV in the second, and that gain is counted. One that runs out of steps may have up to 50 meV left. The size correction (after Kumagai and Oba) uses a static permittivity of 5.2 to 6.8 by axis. Of three sites it is on the one that is lowest at a charge of −2, by 1.06 and 1.55 eV in PBEsol. Its other charges were started only there, and on another site its levels may differ. Of the six sites that O has, only three were calculated.", "VASP then ran HSE06 on five of the defect's structures and on the perfect cell, with the atoms held. Those are the states that were stable in r²SCAN or might become so, and the hybrid hasn't tested any other charge. The valence-band top is the perfect cell's highest level, moved by r²SCAN's step from its k-point to the true top, and the gap of 6.4 eV is HSE06's by our DFT code.", "As the Fermi level rises through the gap, the defect's charge goes from +2 to 0, then −1, then −2. (+2/0) lies 2.60 eV above the valence-band top and 3.82 eV below the conduction-band bottom. It takes more than one electron at once (negative U), and there the charge +1 lies 1.41 eV higher. (0/−1) lies 2.87 eV above the valence-band top and 3.55 eV below the conduction-band bottom. (−1/−2) lies 5.39 eV above the valence-band top and 1.03 eV below the conduction-band bottom.", "Counting from the valence-band top, the study from r²SCAN's energies, in the same gap, has (+2/0) at 2.31 eV; (0/−1) at 2.88 eV; (−1/−2) at 5.47 eV.", "At a charge of −2, it has 2 P at 1.63 Å, where O had 2 P at 1.62 Å, and lies 0.3 Å off the site. At a charge of −1, with one unpaired electron and 67% of the atoms' spin on one C, it has 2 P at 1.70 Å, where O had 2 P at 1.62 Å, and lies 0.3 Å off the site. At a charge of 0, it has 2 P at 1.74 Å, where O had 2 P at 1.62 Å, and lies 0.3 Å off the site. At a charge of +2, it has 2 O at 1.21 to 1.39 Å, where O had 2 P at 1.62 Å (of which 2 P are now 1.89 to 2.72 Å away), and lies 0.6 Å off the site, and one P atom has moved 2.3 Å away from the defect's site.", "At a charge of +2, HSE06 leaves a force of 0.9 eV/Å, net of any in the perfect cell, on an atom, so that state might gain up to some tenths of an eV by relaxing.", "In the study in r²SCAN, the last electron at a charge of −2 is bound hardly more deeply, if at all, than one that traps itself in the perfect crystal, which gains 0.84 eV with its self-interaction avoided. So it may belong or pass to the host, and that charge may not be stable. HSE06 often makes so wide a gap too narrow, by a few tenths of an eV or, in the widest, by over 2 eV, so levels may lie further from one edge or both than is given, and one just inside the true gap may be missed."], "on_the_method": {"known_error": "Only two deep acceptors' levels were checked, which were 0.06 and 0.13 eV deeper than measured."}}, "run_times": {"this_property": ["Our DFT code, r²SCAN single point (56 atoms, 12 k-points): 29 s on 4 vCPUs (AMD EPYC).", "Our DFT code, HSE06 single point with band energies (56 atoms, 8 k-points, bands at 1 k-point): 3.2 min on 32 vCPUs (AMD EPYC).", "Our DFT code, r²SCAN single point with band energies (56 atoms, 24 k-points, bands at 4 k-points): 18 s on 16 vCPUs (AMD EPYC).", "Our DFT code, r²SCAN DFPT Γ-point phonons, permittivity and Born charges with their ground state (56 atoms, 12 k-points, further k-points of its own for the field's response): 4.2 min on 16 vCPUs (AMD EPYC).", "pydefect, finite-size charge corrections, 23 runs: 2 to 4 s each on 4 vCPUs, summing to 60 s.", "Its runs, timed or not, include those on the perfect crystal, and the semilocal search for the defect's structures."]}}